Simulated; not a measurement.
{"formula": "CdZn3Se4", "space_group": "P-43m", "property": "second-order optical susceptibility", "method": {"name": "r²SCAN perturbation theory to third order, for the electrons at low frequency with the ions held", "program": "The DFT code, with our own scripts for the figures over directions", "known_error": "The error of these figures isn't known, since our tests against measurement counted no such run."}, "notes": ["The response has local fields but no excitons, and keeps r²SCAN's own gap, which is about 1.6 eV on its k-mesh, though a mesh can miss the band edges.", "A direction in square brackets is a lattice vector's.", "The remaining notes are on the crystal's structure and ground state.", "The gap in r²SCAN is typically 20 to 30% too narrow, by our tests."], "caution": "Some of these results are doubtful; see the notes after them.", "values": {"powder_d_pm_per_V": null, "largest_d_with_pump_and_harmonic_polarised_alike_pm_per_V": null}, "structure": {"cell": {"a": 5.783}, "sites": [["Cd", "1a", 0, 0, 0], ["Zn", "3c", 0, 0.5, 0.5], ["Se", "4e", 0.2615, 0.2615, 0.2615]], "relaxed_in": "r²SCAN", "starting_structure": "a calculated one from the Materials Project"}, "ground_state": {"method": "r²SCAN", "program": "dft", "energy_above_hull_meV_per_atom": 14, "magnetic_order": "none"}, "notes_on_the_results": {"notes": ["This run failed a check, so its figures are only in these notes, as calculated, and aren't given as values. The program's own bound on the numerical error of its third-order response, in r²SCAN, stayed over a quarter of the largest entry on the meshes that were tried.", "d = χ⁽²⁾/2 in pm/V, with x, y and z along a, b and c: d₁₄ = +25.7, and symmetry gives the rest.", "Kurtz and Perry's root mean square over orientations, as for a powder, is 21.7 pm/V. With the pump and its harmonic polarised alike, d reaches 29.7 pm/V, along [111].", "The electrons' refractive index at low frequency is 2.546. Miller's ratio, the powder's d over the cube of the mean susceptibility of 5.48, is 0.132 pm/V.", "The k-points, the basis and the real-space grids leave an error of up to about 43% of the largest entry of χ⁽²⁾. That is the program's own bound, whose part from the k-points was 2 to 25 times the true error in our tests.", "The remaining notes are on the crystal's structure and ground state.", "Learned potentials relaxed some other structures of this formula and put them higher, and DFT didn't calculate them, so one may still be lower."]}, "run_times": {"this_property": ["r²SCAN DFPT Raman tensors and χ⁽²⁾ with their ground state, 2 runs (8 atoms): 4.7 min (6×6×6 k-mesh, 6×6×6 k-mesh for the field's response in a reduced basis) and 5.6 min (4×4×4 k-mesh, 8×8×8 k-mesh for the field's response in a reduced basis) on 16 vCPUs."]}}